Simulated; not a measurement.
{"series": "Guests put into the same voids of amorphous ZrB₂, in which only the guest changes", "guest": "Pt", "host": "amorphous ZrB₂", "what": "One extra Pt atom, put in turn into each cell's roomiest void and the roomiest that lies 4.5 Å or more from that, and the lowest way that was found out of the place in which it comes to rest. That can be the site of a host atom, which it has pushed away. These are single hops, often uphill or with neighbours moving too, and not a path across the film.", "method": "Plane-wave PAW DFT in our DFT code, in neutral cells at the host's own lattice, with a Gaussian smearing of 0.1 eV and no vibrational terms. r²SCAN relaxed the atoms to about 0.025 eV/Å, and ran climbing-image elastic bands to 0.06, at the one k-point (¼, ¼, ¼) and without the program's default test that a top has only one unstable direction. Its energies are single points with a search for lower electronic states, on a shifted 2×2×2 mesh, with a smooth cutoff centred on 570 eV, and are extrapolated to no smearing. PBEsol and RPBE have the same structures, scaled to the host's volume in that functional, with no relaxation or search of their own, so a very low barrier can come out negative. They start from r²SCAN's state, or for a foreign guest from V to Ni afresh, with a moment on it.", "search": "The learned potential PET-MAD-S 1.6 let the guest fall, up to six times, to any lower state that it found within 2 Å or behind a barrier under 0.3 eV. It then pulled it in up to 16 directions until it rested in a well 2 Å or more away, and relaxed up to six of those paths. r²SCAN ran up to four of the lowest. From r²SCAN's start, another learned potential then made bands to up to 32 points around the guest, and r²SCAN ran up to three of the lowest. Where r²SCAN met a lower start, both searches proposed again from there, for up to six rounds in all. r²SCAN's lowest band from the last start that moves the guest 1.8 Å or more is given, with any that ends in a well preferred.", "definitions": "The solution energy is the cell's with the guest, less the host's and that of an atom of the guest's element. Where the host relaxed to a lower state once the guest was taken out, that state is the reference (host_settled_by_eV). The barrier is the path's top over its start, and the top over the element is the sum of those two. Any settling of the glass along the path counts in its top and end. An element's reference is its crystal, relaxed in each functional: face-centred cubic Pt. A rate is (kT/h) exp(−barrier/kT), with that prefactor assumed, for a guest that is already at the start. It ignores the hop back, and so is no rate of diffusion. Neighbours lie within 0.45 Å of the sum of the two covalent radii. Charges and volumes are Bader's, and are null where the program warned of unstable basins at or beside the guest, and for Be, whose charges proved erratic. Moments are Hirshfeld's, and in a host that is otherwise no magnet a small one on the cell alone may be an artefact. atoms_near lists those within 3.6 Å of the guest, by their x, y and z from it in Å. band is at the one k-point, and gives each image's distance of the guest from its start in Å, and its energy in eV. Of the other bands, an unfinished one was usually stopped as too high, so its top is no saddle, and one to no well ends under 0.05 eV below its top. band's_warnings are the program's own codes. estimated_change_at_a_relaxed_volume_eV comes from the pressures and the bulk modulus, and isn't included in any value.", "lab_check": "This missed its check. It rests on three loose measurements of Cu's activation energy, with a mark of 25% on average. The last probably includes the energy of solution, and our mean top over the element is 58% under it. We found no value that we could use for amorphous Ta–N, Ta–Si–N, Ti–Si–N, W–N or a carbide. In 32 scored cases in metallic glasses the same barrier was on average 53% off, and too low in all. So these single hops' barriers and rates shouldn't be taken for those of long-range diffusion. No solution energy was checked.", "known_errors": "Sites differ, so in nitrides and carbides a case's mean solution energy has a standard error of about 0.24 eV (34% of its typical size), and its mean barrier one of 0.23 eV (18%). In other hosts those are 0.16 eV (26%) and 0.18 eV (16%). A missed path leaves a barrier too high, and a missed site leaves a solution energy too high and usually its barrier too low. A settling of the glass that no run exposed counts as binding, and leaves a solution energy too low. The later rounds of the search lowered the first round's top by over 0.1 eV in 161 of 791 voids. In 5% of hops the motion across the top is chiefly the host's, so the barrier of the guest's own step may differ. In 15 cases, a search twice as hard from another seed moved 90 solution energies by a mean of 0.24 eV (31% of their mean size): 22 down and 14 up by over 0.1 eV, and at worst by 2.0. It moved 88 barriers by a mean of 0.29 eV (22% of their mean size): 22 down and 24 up by over 0.1 eV, and at worst by 2.5. It moved those 15 cases' mean barriers by a mean of 0.16 eV (12% of their mean size). Going from the one k-point to the mesh moved 1309 barriers of voids and vacancies by a mean of 0.05 eV (5% of their mean size), and a 3×3×3 mesh then moved 16 voids' barriers by a mean of 0.02 eV (1% of their mean size). VASP's r²SCAN, on the same structures, differed from 23 barriers by a mean of 0.005 eV (0.5% of their mean size). The test of a top's order left 13 voids' barriers unchanged, 12 of them in metallic glasses. Three more, in trial cells of nitrides, gave no comparison, as the repeat found a lower start. No larger cell was tried.", "the_host": {"cells": "3 periodic cells with no surface, chosen from four or five for a low energy and no strong Bragg peak, though so small a cell can be partly ordered or demixed. Learned potentials quenched them from the melt (NEP89, under 1 GPa, at about 9 and 40 K/ps). The learned PET-MAD-S 1.6 annealed each briefly and kept whichever of 600 or more local disturbances, swaps of unlike atoms among them, lowered it, and r²SCAN relaxed it to about zero stress. Such a glass can still settle further, and a deposited film can be more porous, less pure or crystalline.", "atoms_in_a_cell": {"B": 80, "Zr": 40}, "in_r²SCAN_without_spin": {"density_g_cm3": 5.58, "one_cell's_rough_bulk_modulus_GPa": 190, "states_at_the_Fermi_level_per_eV_and_atom": 0.25, "mean_Bader_charges_e": {"B": -0.79, "Zr": 1.57}}}, "over_the_voids": {"solution_energy_eV": {"count": 6, "mean": {"r²SCAN": -0.88, "PBEsol": -0.93, "RPBE": -0.78}, "r²SCAN's_range": [-1.58, -0.24], "r²SCAN's_standard_error": 0.22, "methods'_agreement_beyond_0.05_eV": {"on_each_member's_sign": {"agree": 6, "disagree": 0}, "on_each_pair's_order": {"agree": 14, "disagree": 1}}}, "barrier_eV": {"count": 6, "mean": {"r²SCAN": 2.19, "PBEsol": 2.33, "RPBE": 2.13}, "r²SCAN's_range": [1.41, 3.0], "r²SCAN's_standard_error": 0.26, "methods'_agreement_beyond_0.05_eV": {"on_each_member's_sign": {"agree": 6, "disagree": 0}, "on_each_pair's_order": {"agree": 14, "disagree": 1}}}, "top_over_the_element_eV": {"count": 6, "mean": {"r²SCAN": 1.31, "PBEsol": 1.4, "RPBE": 1.34}, "r²SCAN's_range": [0.44, 2.48], "r²SCAN's_standard_error": 0.37, "methods'_agreement_beyond_0.05_eV": {"on_each_member's_sign": {"agree": 6, "disagree": 0}, "on_each_pair's_order": {"agree": 15, "disagree": 0}}}}, "voids": [{"cell": 1, "took_the_site_of_a_host_atom": "B", "solution_energy_eV": {"r²SCAN": -0.63, "PBEsol": -0.81, "RPBE": -0.67}, "barrier_eV": {"r²SCAN": 3.0, "PBEsol": 3.07, "RPBE": 3.0}, "top_over_the_element_eV": {"r²SCAN": 2.36, "PBEsol": 2.26, "RPBE": 2.33}, "end_over_start_eV": {"r²SCAN": 2.16, "PBEsol": 2.45, "RPBE": 2.24}, "log10_of_the_hop's_rate_per_s": {"100 °C": {"r²SCAN": -27.6, "PBEsol": -28.6, "RPBE": -27.6, "spread": 1.0}, "400 °C": {"r²SCAN": -9.3, "PBEsol": -9.8, "RPBE": -9.3, "spread": 0.5}}, "in_r²SCAN": {"start's_distance_from_the_void_Å": 1.2, "at_the_start": {"neighbours": {"B": {"count": 3, "shortest_Å": 2.26, "mean_Å": 2.32}, "Zr": {"count": 8, "shortest_Å": 2.78, "mean_Å": 3.04}}, "charge_e": -1.21, "volume_Å³": 21.7, "moment_μB": 0.0, "atoms_near": "B -1.91 0.38 -1.15; B 1.48 -1.01 -1.39; B 0.60 -2.27 -0.62; B 0.39 -0.13 2.73; B -0.44 -1.64 2.19; Zr 1.88 -1.60 1.28; Zr 0.11 1.35 -2.60; Zr -1.35 2.62 0.02; Zr -2.57 -0.36 1.40; Zr -0.72 -1.73 -2.48; Zr 1.38 2.01 1.97; Zr -1.70 -2.63 0.05; B 1.19 2.88 -0.64; Zr 3.07 1.19 -0.46; B -2.94 -0.97 -1.36; B -2.33 1.82 -2.03"}, "host_atoms_displaced_over_1_Å_at_the_start": {"B": 2}, "rise_in_the_cell's_pressure_on_insertion_GPa": 1.8, "estimated_change_at_a_relaxed_volume_eV": {"solution_energy": -0.08, "barrier": -0.08}, "at_the_top": {"neighbours": {"B": {"count": 4, "shortest_Å": 2.08, "mean_Å": 2.22}, "Zr": {"count": 7, "shortest_Å": 2.52, "mean_Å": 2.99}}, "charge_e": -1.32, "volume_Å³": 20.0, "moment_μB": 0.0, "atoms_near": "B -0.37 2.02 -0.30; B -1.45 -1.56 -0.08; B 0.06 -1.92 -1.13; B 0.81 1.63 -1.62; Zr 2.48 -0.36 0.32; Zr -1.41 -0.08 -2.28; Zr 0.14 0.37 2.70; Zr -2.61 1.13 0.54; B -0.64 2.50 1.31; Zr 0.21 -2.78 1.42; B 1.65 -2.32 -1.39; B -3.10 -1.15 -0.63; B 2.58 1.64 -1.41; Zr 1.90 -0.21 -2.85; Zr 1.77 3.06 0.32; B 1.99 -1.30 2.65"}, "moving_most_across_the_top": "B, 2.1 Å from the guest", "at_the_end": {"neighbours": {"B": {"count": 5, "shortest_Å": 2.15, "mean_Å": 2.27}, "Zr": {"count": 6, "shortest_Å": 2.67, "mean_Å": 2.87}}, "charge_e": null, "moment_μB": 0.0}, "jump_Å": 2.83, "neighbours_left_behind": 5, "other_atoms_that_moved_over_1_Å": ["B 2.8", "B 1.8", "B 1.2"], "band": [[0.0, 0.0], [0.5, 0.33], [0.8, 1.32], [1.0, 1.88], [1.4, 2.06], [1.8, 2.55], [2.1, 3.12], [2.3, 3.08], [2.4, 2.85], [2.8, 2.38], [2.8, 2.31]], "other_bands'_tops_eV": ["3.55 (unfinished)", "3.60 (unfinished)", "4.31 (unfinished)", "5.41 (unfinished)"], "moved_with_spin": false, "rise_in_the_cell's_pressure_from_start_to_top_GPa": 0.76}}, {"cell": 1, "solution_energy_eV": {"r²SCAN": -0.45, "PBEsol": -0.58, "RPBE": -0.41}, "barrier_eV": {"r²SCAN": 1.65, "PBEsol": 2.08, "RPBE": 1.62}, "top_over_the_element_eV": {"r²SCAN": 1.2, "PBEsol": 1.5, "RPBE": 1.21}, "end_over_start_eV": {"r²SCAN": 0.82, "PBEsol": 1.38, "RPBE": 0.87}, "log10_of_the_hop's_rate_per_s": {"100 °C": {"r²SCAN": -9.4, "PBEsol": -15.1, "RPBE": -9.0, "spread": 6.1}, "400 °C": {"r²SCAN": 0.8, "PBEsol": -2.4, "RPBE": 1.0, "spread": 3.4}}, "in_r²SCAN": {"start's_distance_from_the_void_Å": 1.1, "at_the_start": {"neighbours": {"B": {"count": 5, "shortest_Å": 2.08, "mean_Å": 2.28}, "Zr": {"count": 5, "shortest_Å": 2.63, "mean_Å": 2.86}}, "charge_e": -1.25, "volume_Å³": 20.7, "moment_μB": 0.0, "atoms_near": "B -1.10 1.61 0.72; B 0.82 1.74 1.11; B -1.70 1.12 -0.96; B -1.00 -1.96 0.89; B 1.79 0.38 1.65; Zr 1.63 -1.97 0.61; Zr -1.56 -1.25 -1.88; Zr 0.80 2.34 -1.32; Zr -0.21 -0.53 2.91; Zr -2.89 -0.34 1.20; B -0.53 -3.24 -0.22; B -1.20 1.47 -2.70; B -1.82 1.73 2.29; B 0.41 -2.91 -1.81; B 1.41 1.79 2.76; Zr 3.50 0.69 -0.31; B -3.39 0.37 -1.11; B 2.26 -0.96 2.62"}, "host_atoms_displaced_over_1_Å_at_the_start": {"B": 1, "Zr": 1}, "rise_in_the_cell's_pressure_on_insertion_GPa": 1.92, "estimated_change_at_a_relaxed_volume_eV": {"solution_energy": -0.09, "barrier": -0.28}, "at_the_top": {"neighbours": {"B": {"count": 3, "shortest_Å": 2.01, "mean_Å": 2.07}, "Zr": {"count": 6, "shortest_Å": 2.52, "mean_Å": 3.03}}, "charge_e": -1.29, "volume_Å³": 23.1, "moment_μB": 0.0, "atoms_near": "B -1.97 0.42 -0.06; B 1.54 -0.96 1.01; B 1.49 0.71 1.35; Zr 0.22 1.20 -2.20; B 1.11 -0.47 2.61; Zr -0.98 2.69 0.69; B -2.45 0.09 -1.66; B -2.46 0.59 1.59; Zr -0.96 -1.77 2.27; Zr 0.86 -2.93 -0.11; Zr 2.94 -0.26 -0.90; B 1.56 -2.12 2.12; Zr 2.40 2.56 0.35; B -1.71 -3.10 0.32"}, "moving_most_across_the_top": "the guest", "at_the_end": {"neighbours": {"B": {"count": 5, "shortest_Å": 2.1, "mean_Å": 2.19}, "Zr": {"count": 7, "shortest_Å": 2.8, "mean_Å": 3.13}}, "charge_e": -1.14, "volume_Å³": 21.7, "moment_μB": 0.0}, "jump_Å": 2.11, "neighbours_left_behind": 4, "other_atoms_that_moved_over_1_Å": ["B 1.9", "B 1.2"], "band": [[0.0, 0.0], [0.1, 0.12], [0.1, 0.51], [0.1, 0.52], [0.7, 1.06], [1.4, 1.59], [1.9, 1.51], [2.1, 1.33], [2.1, 1.02], [2.1, 0.76], [2.1, 1.01]], "band's_warnings": ["neb_end_point"], "other_bands'_tops_eV": ["1.59", "2.37", "2.40 (unfinished)", "2.41 (unfinished)"], "moved_with_spin": false, "rise_in_the_cell's_pressure_from_start_to_top_GPa": 2.1}}, {"cell": 2, "solution_energy_eV": {"r²SCAN": -1.58, "PBEsol": -1.36, "RPBE": -1.36}, "barrier_eV": {"r²SCAN": 2.45, "PBEsol": 2.5, "RPBE": 2.3}, "top_over_the_element_eV": {"r²SCAN": 0.87, "PBEsol": 1.14, "RPBE": 0.94}, "end_over_start_eV": {"r²SCAN": 1.97, "PBEsol": 1.88, "RPBE": 1.92}, "log10_of_the_hop's_rate_per_s": {"100 °C": {"r²SCAN": -20.2, "PBEsol": -20.8, "RPBE": -18.2, "spread": 2.6}, "400 °C": {"r²SCAN": -5.2, "PBEsol": -5.6, "RPBE": -4.1, "spread": 1.5}}, "in_r²SCAN": {"start's_distance_from_the_void_Å": 0.1, "at_the_start": {"neighbours": {"B": {"count": 3, "shortest_Å": 2.23, "mean_Å": 2.28}, "Zr": {"count": 6, "shortest_Å": 2.71, "mean_Å": 2.81}}, "charge_e": -1.36, "volume_Å³": 21.3, "moment_μB": 0.0, "atoms_near": "B 1.07 1.51 1.23; B -1.72 -1.54 -0.07; B 2.13 0.19 0.88; B -0.86 2.32 1.02; Zr -0.47 -1.41 -2.27; Zr -2.03 0.33 1.81; Zr 0.90 -2.60 0.12; Zr 1.66 1.62 -1.56; Zr 0.74 -0.63 2.70; Zr -1.64 1.85 -1.66; B -2.97 -0.36 -0.46; B 0.00 1.85 2.46; B -0.27 0.59 -3.20; B 2.80 -1.32 1.50; B -1.45 -3.09 -0.64; B 1.32 0.00 -3.31"}, "host_atoms_displaced_over_1_Å_at_the_start": {"B": 2}, "rise_in_the_cell's_pressure_on_insertion_GPa": 2.21, "estimated_change_at_a_relaxed_volume_eV": {"solution_energy": -0.11, "barrier": -0.1}, "at_the_top": {"neighbours": {"B": {"count": 5, "shortest_Å": 2.1, "mean_Å": 2.45}, "Zr": {"count": 6, "shortest_Å": 2.5, "mean_Å": 2.89}}, "charge_e": -1.15, "volume_Å³": 21.2, "moment_μB": 0.0, "atoms_near": "B 0.92 0.97 1.61; B 1.33 -0.69 1.89; B 0.59 -1.96 -1.38; Zr -0.90 -2.28 0.48; B 1.43 0.38 -2.17; B -0.32 2.05 1.62; Zr 0.08 2.35 -1.34; Zr 2.75 0.33 0.15; Zr -2.05 -0.74 -1.81; B 2.13 -1.29 -1.69; Zr -0.78 -0.12 2.93; B -0.25 0.62 -2.98; Zr 2.13 -2.73 0.45; B -0.73 -2.81 -2.11"}, "moving_most_across_the_top": "the guest", "at_the_end": {"neighbours": {"B": {"count": 6, "shortest_Å": 2.12, "mean_Å": 2.29}, "Zr": {"count": 6, "shortest_Å": 2.52, "mean_Å": 2.83}}, "charge_e": -1.16, "volume_Å³": 18.2, "moment_μB": 0.0}, "jump_Å": 2.63, "neighbours_left_behind": 5, "other_atoms_that_moved_over_1_Å": [], "band": [[0.0, 0.0], [0.2, 0.23], [0.7, 1.31], [1.2, 2.1], [1.7, 2.39], [2.1, 2.28], [2.3, 2.16], [2.3, 2.08], [2.5, 1.96], [2.5, 1.88], [2.6, 1.83]], "other_bands'_tops_eV": ["2.39", "2.40", "2.55 (unfinished)", "3.62 (unfinished)"], "moved_with_spin": false, "rise_in_the_cell's_pressure_from_start_to_top_GPa": 0.87}}, {"cell": 2, "took_the_site_of_a_host_atom": "B", "solution_energy_eV": {"r²SCAN": -0.24, "PBEsol": -0.19, "RPBE": -0.16}, "barrier_eV": {"r²SCAN": 2.72, "PBEsol": 2.93, "RPBE": 2.68}, "top_over_the_element_eV": {"r²SCAN": 2.48, "PBEsol": 2.74, "RPBE": 2.53}, "end_over_start_eV": {"r²SCAN": 2.21, "PBEsol": 2.43, "RPBE": 2.22}, "log10_of_the_hop's_rate_per_s": {"100 °C": {"r²SCAN": -23.9, "PBEsol": -26.7, "RPBE": -23.4, "spread": 3.3}, "400 °C": {"r²SCAN": -7.2, "PBEsol": -8.8, "RPBE": -6.9, "spread": 1.9}}, "in_r²SCAN": {"start's_distance_from_the_void_Å": 1.2, "at_the_start": {"neighbours": {"B": {"count": 3, "shortest_Å": 2.07, "mean_Å": 2.15}, "Zr": {"count": 7, "shortest_Å": 2.57, "mean_Å": 3.0}}, "charge_e": -1.37, "volume_Å³": 20.6, "moment_μB": 0.0, "atoms_near": "B -1.30 -1.53 -0.53; B 0.34 -1.00 -1.90; B 1.90 -0.36 -1.04; Zr -0.01 2.37 0.99; Zr 1.13 -2.25 1.03; Zr 0.95 1.62 -2.15; B -1.37 2.25 -1.15; B 1.69 -1.98 -1.44; Zr -1.90 -1.28 1.97; B 0.14 0.66 2.96; Zr -2.88 1.03 0.43; B -1.43 -1.62 -2.22; Zr 2.73 0.56 1.57; B -1.56 1.10 2.66; B -1.27 -3.17 0.06; B 3.20 0.78 -1.11; B 0.64 -0.97 3.30; Zr -2.22 0.48 -2.66; B 2.76 2.28 -0.28"}, "host_atoms_displaced_over_1_Å_at_the_start": {"B": 2}, "rise_in_the_cell's_pressure_on_insertion_GPa": 2.14, "estimated_change_at_a_relaxed_volume_eV": {"solution_energy": -0.11, "barrier": -0.17}, "at_the_top": {"neighbours": {"B": {"count": 3, "shortest_Å": 1.95, "mean_Å": 2.12}, "Zr": {"count": 7, "shortest_Å": 2.54, "mean_Å": 2.97}}, "charge_e": -1.41, "volume_Å³": 21.3, "moment_μB": 0.0, "atoms_near": "B 0.28 1.76 0.79; B 1.25 -1.12 1.30; B -1.44 1.75 0.35; Zr -2.35 -0.78 -0.58; Zr 1.21 -1.65 -1.51; B 2.67 -0.83 0.62; Zr -0.65 -2.54 1.42; Zr -0.95 0.41 2.81; B -1.00 -0.88 -2.82; Zr 0.08 2.83 -1.42; B 1.54 2.83 0.55; Zr 2.93 1.21 -0.81; B 1.05 -1.08 2.93; Zr 2.13 1.14 2.25; B -0.54 -3.18 -0.91"}, "moving_most_across_the_top": "the guest", "at_the_end": {"neighbours": {"B": {"count": 4, "shortest_Å": 1.99, "mean_Å": 2.16}, "Zr": {"count": 6, "shortest_Å": 2.59, "mean_Å": 2.83}}, "charge_e": -1.58, "volume_Å³": 20.6, "moment_μB": 0.0}, "jump_Å": 3.28, "neighbours_left_behind": 7, "other_atoms_that_moved_over_1_Å": ["B 2.2"], "band": [[0.0, 0.0], [0.5, 0.25], [1.0, 0.72], [1.6, 1.06], [2.0, 2.35], [2.5, 2.79], [2.8, 2.7], [3.0, 2.52], [3.3, 2.22]], "other_bands'_tops_eV": ["3.83 (unfinished)", "4.17 (unfinished)", "4.17 (unfinished)", "3.04 (unfinished)", "3.61 (unfinished)"], "moved_with_spin": false, "rise_in_the_cell's_pressure_from_start_to_top_GPa": 1.32}}, {"cell": 3, "solution_energy_eV": {"r²SCAN": -0.91, "PBEsol": -0.95, "RPBE": -0.76}, "barrier_eV": {"r²SCAN": 1.41, "PBEsol": 1.52, "RPBE": 1.35}, "top_over_the_element_eV": {"r²SCAN": 0.5, "PBEsol": 0.56, "RPBE": 0.59}, "end_over_start_eV": {"r²SCAN": 1.16, "PBEsol": 1.46, "RPBE": 1.2}, "log10_of_the_hop's_rate_per_s": {"100 °C": {"r²SCAN": -6.2, "PBEsol": -7.6, "RPBE": -5.4, "spread": 2.2}, "400 °C": {"r²SCAN": 2.6, "PBEsol": 1.8, "RPBE": 3.0, "spread": 1.2}}, "in_r²SCAN": {"start's_distance_from_the_void_Å": 0.2, "at_the_start": {"neighbours": {"B": {"count": 5, "shortest_Å": 2.21, "mean_Å": 2.3}, "Zr": {"count": 5, "shortest_Å": 2.59, "mean_Å": 2.75}}, "charge_e": -1.18, "volume_Å³": 18.9, "moment_μB": 0.0, "atoms_near": "B 1.97 0.96 -0.23; B -0.45 1.02 1.93; B 0.83 1.87 0.97; B -1.23 -0.31 -1.96; B -0.04 -2.18 1.14; Zr 1.68 -1.65 -1.07; Zr -2.60 0.44 0.06; Zr -0.27 2.19 -1.61; Zr 1.74 -0.29 2.27; B -0.82 2.51 1.20; Zr -1.63 -2.31 -0.66; B -1.61 -1.67 1.82; B -0.51 -1.69 -2.67; B 3.32 -0.18 0.19; B -2.39 0.92 -2.53"}, "host_atoms_displaced_over_1_Å_at_the_start": {"B": 1}, "rise_in_the_cell's_pressure_on_insertion_GPa": 1.95, "estimated_change_at_a_relaxed_volume_eV": {"solution_energy": -0.08, "barrier": -0.06}, "at_the_top": {"neighbours": {"B": {"count": 3, "shortest_Å": 2.09, "mean_Å": 2.2}, "Zr": {"count": 6, "shortest_Å": 2.53, "mean_Å": 2.88}}, "charge_e": -1.22, "volume_Å³": 21.3, "moment_μB": 0.0, "atoms_near": "B -1.99 -0.31 -0.56; B 1.52 1.08 1.20; B -1.08 -1.66 -1.16; Zr 1.45 -1.59 1.32; Zr -0.68 2.55 -0.18; B 0.31 -1.77 -2.13; Zr -1.03 0.61 -2.62; Zr 2.15 0.52 -1.97; Zr -1.92 -2.13 1.01; B 3.10 0.68 0.24; B 0.46 1.92 2.53; B -2.87 1.07 -0.99; Zr -2.70 0.63 1.65; B 2.48 2.30 0.02; B 2.98 0.17 1.85; B 0.67 2.48 -2.43"}, "moving_most_across_the_top": "the guest", "at_the_end": {"neighbours": {"B": {"count": 4, "shortest_Å": 2.15, "mean_Å": 2.19}, "Zr": {"count": 6, "shortest_Å": 2.53, "mean_Å": 2.9}}, "charge_e": -1.29, "volume_Å³": 21.6, "moment_μB": 0.0}, "jump_Å": 2.07, "neighbours_left_behind": 5, "other_atoms_that_moved_over_1_Å": ["Zr 1.0"], "band": [[0.0, 0.0], [0.2, 0.23], [0.8, 0.66], [1.2, 1.03], [1.7, 1.47], [2.0, 1.34], [2.1, 1.13]], "other_bands'_tops_eV": ["1.47", "2.22 (unfinished)", "2.25 (unfinished)", "2.39 (unfinished)", "3.71 (unfinished)"], "moved_with_spin": false, "rise_in_the_cell's_pressure_from_start_to_top_GPa": 0.6}}, {"cell": 3, "solution_energy_eV": {"r²SCAN": -1.43, "PBEsol": -1.67, "RPBE": -1.34}, "barrier_eV": {"r²SCAN": 1.87, "PBEsol": 1.87, "RPBE": 1.8}, "top_over_the_element_eV": {"r²SCAN": 0.44, "PBEsol": 0.21, "RPBE": 0.45}, "end_over_start_eV": {"r²SCAN": 1.65, "PBEsol": 1.76, "RPBE": 1.65}, "log10_of_the_hop's_rate_per_s": {"100 °C": {"r²SCAN": -12.4, "PBEsol": -12.4, "RPBE": -11.4, "spread": 1.0}, "400 °C": {"r²SCAN": -0.9, "PBEsol": -0.9, "RPBE": -0.3, "spread": 0.6}}, "in_r²SCAN": {"start's_distance_from_the_void_Å": 0.6, "at_the_start": {"neighbours": {"B": {"count": 6, "shortest_Å": 2.16, "mean_Å": 2.28}, "Zr": {"count": 6, "shortest_Å": 2.74, "mean_Å": 2.98}}, "charge_e": -1.09, "volume_Å³": 19.1, "moment_μB": 0.0, "atoms_near": "B -1.77 -1.06 -0.64; B 1.07 1.13 1.50; B -1.22 0.35 -1.85; B 0.18 -2.28 -0.37; B 2.17 0.80 0.24; B -1.10 1.93 -1.05; Zr -2.47 0.92 0.75; Zr 1.43 -0.92 -2.16; Zr 1.76 -1.46 1.67; Zr -1.42 -2.24 1.55; Zr 0.75 3.05 -0.01; B 2.64 1.37 -1.28; B -2.98 -0.11 -1.26; B -1.55 -2.69 -0.96; B 0.26 2.42 2.22; Zr -0.29 0.36 3.31"}, "host_atoms_displaced_over_1_Å_at_the_start": {}, "rise_in_the_cell's_pressure_on_insertion_GPa": 1.43, "estimated_change_at_a_relaxed_volume_eV": {"solution_energy": -0.04, "barrier": -0.01}, "at_the_top": {"neighbours": {"B": {"count": 4, "shortest_Å": 2.1, "mean_Å": 2.45}, "Zr": {"count": 6, "shortest_Å": 2.55, "mean_Å": 2.91}}, "charge_e": -1.19, "volume_Å³": 20.8, "moment_μB": 0.0, "atoms_near": "B -2.08 0.06 -0.24; B 0.52 -2.28 0.94; Zr 1.71 0.58 -1.79; B -0.50 0.59 -2.47; B -1.33 1.71 -1.46; Zr 1.69 -0.10 2.04; Zr -1.61 -1.06 1.90; B -2.16 -1.58 -0.55; Zr -0.15 -2.04 -2.00; B 0.73 2.29 1.62; B 2.07 2.22 0.56; Zr -2.04 2.22 1.04; B -3.06 1.25 -0.88; Zr 2.78 -2.12 -0.19; B 0.40 -2.18 2.72"}, "moving_most_across_the_top": "the guest", "at_the_end": {"neighbours": {"B": {"count": 4, "shortest_Å": 2.1, "mean_Å": 2.3}, "Zr": {"count": 6, "shortest_Å": 2.57, "mean_Å": 2.91}}, "charge_e": -1.25, "volume_Å³": 20.5, "moment_μB": 0.0}, "jump_Å": 1.9, "neighbours_left_behind": 6, "other_atoms_that_moved_over_1_Å": ["B 2.8"], "band": [[0.0, 0.0], [0.1, 0.76], [0.1, 0.79], [0.1, 1.23], [0.1, 1.01], [0.1, 0.62], [0.1, 0.68], [0.1, 0.66], [0.7, 1.14], [1.4, 1.88], [1.9, 1.61]], "other_bands'_tops_eV": ["2.38", "2.57", "2.57", "2.99 (unfinished)", "3.04 (unfinished)"], "moved_with_spin": false, "rise_in_the_cell's_pressure_from_start_to_top_GPa": 0.13}}], "run_times": ["a search for paths on the learned potential PET-MAD-S 1.6 (121 atoms): 4,471 s on 16 vCPUs (AMD EPYC).", "r²SCAN relaxations and elastic bands in our DFT code, for a guest in a void, 14 runs (121 atoms): 32 to 99 s each on one H100.", "searches for saddles and their ends with a learned potential, and not DFT, 6 runs (121 atoms): 43 to 116 s each on one shared H100.", "a search for paths on the learned potential PET-MAD-S 1.6, 2 runs (121 atoms): 919 to 2,466 s each on 4 vCPUs (AMD EPYC, Intel Xeon).", "searches for lower electronic states, and single points in r²SCAN, PBEsol and RPBE, in our DFT code, 6 runs (121 atoms): 61 to 69 s each on one H100.", "r²SCAN relaxation of an element's crystal in our DFT code (1 atoms): 10 s on 8 vCPUs (AMD EPYC).", "PBEsol relaxation of an element's crystal in our DFT code (1 atoms): 7 s on 8 vCPUs (AMD EPYC).", "RPBE relaxation of an element's crystal in our DFT code (1 atoms): 7 s on 8 vCPUs (AMD EPYC).", "searches for lower electronic states, and single points in r²SCAN, PBEsol and RPBE, in our DFT code, 3 runs (120 atoms): 427 to 614 s each on 16 vCPUs (AMD EPYC)."]}